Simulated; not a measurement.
{"formula": "Zr3PdSb7", "space_group": "Pnma", "property": "Mössbauer parameters", "of": {"nucleus": "121Sb"}, "method": {"name": "r²SCAN", "program": "dft", "known_error": "In our tests its isomer shifts missed 16 measured ones by 0.5 mm/s on average, and its quadrupole couplings missed 83 measured ones of various elements, three of them Sb's, by 10% in the median."}, "notes": ["The parameters are for atoms at rest. Velocities are for the γ ray of 37.13 keV. The coupling is eQVzz, for the ground level's tabulated quadrupole moment Q of −543 mb (Stone, IAEA, INDC(NDS)-0833, 2021). A site's number counts its element's sites in the structure's order.", "The isomer shift is against InSb, from the density at the nucleus by a straight line that is fitted to the measured shifts of 16 sites. In our tests that line put InSb itself at +0.47 mm/s, and not at zero. How well it ranks similar crystals hasn't been tested.", "Spin–orbit coupling is left out, which can move the gradients at and beside Sb. In our tests it moved some heavy elements' by next to nothing, and Bi's in Bi₂Se₃ by over half.", "Where the asymmetry is near 1, the signs and Vzz's axis say little."], "caution": "Some of these results are doubtful; see the notes after them.", "structure": {"cell": {"a": 17.752, "b": 3.979, "c": 14.634}, "sites": [["Zr", "4c", 0.1077, 0.25, 0.0873], ["Zr", "4c", 0.1303, 0.25, 0.5316], ["Zr", "4c", 0.1524, 0.25, 0.8105], ["Pd", "4c", 0.0643, 0.25, 0.3101], ["Sb", "4c", 0.2157, 0.25, 0.319], ["Sb", "4c", 0.2522, 0.25, 0.9798], ["Sb", "4c", 0.2724, 0.25, 0.6475], ["Sb", "4c", 0.4075, 0.25, 0.1763], ["Sb", "4c", 0.4284, 0.25, 0.4393], ["Sb", "4c", 0.4639, 0.25, 0.9289], ["Sb", "4c", 0.4802, 0.25, 0.6953]], "relaxed_in": "r²SCAN", "starting_structure": "a calculated one from the Materials Project"}, "values": {"sites": {"Sb1": {"isomer_shift_mm_per_s": -1.44, "quadrupole_coupling_mm_per_s": 13.45, "Vzz_1e21_V_per_m2": -30.7, "asymmetry": 0.92, "Vzz_axis": "towards a neighbouring Pd"}, "Sb2": {"isomer_shift_mm_per_s": -0.28, "quadrupole_coupling_mm_per_s": 12.24, "Vzz_1e21_V_per_m2": -27.9, "asymmetry": 0.36, "Vzz_axis": "at 43° to its shortest bond (to Zr)"}, "Sb3": {"isomer_shift_mm_per_s": -0.55, "quadrupole_coupling_mm_per_s": 10.3, "Vzz_1e21_V_per_m2": -23.5, "asymmetry": 0.92, "Vzz_axis": "at 38° to its shortest bond (to Zr)"}, "Sb4": {"isomer_shift_mm_per_s": 0.23, "quadrupole_coupling_mm_per_s": -13.62, "Vzz_1e21_V_per_m2": 31.1, "asymmetry": 0.15, "Vzz_axis": "towards a neighbouring Pd"}, "Sb5": {"isomer_shift_mm_per_s": 0.34, "quadrupole_coupling_mm_per_s": -3.26, "Vzz_1e21_V_per_m2": 7.43, "asymmetry": 0.56, "Vzz_axis": "at 62° to its shortest bond (to Zr)"}, "Sb6": {"isomer_shift_mm_per_s": 0.15, "quadrupole_coupling_mm_per_s": 7.52, "Vzz_1e21_V_per_m2": -17.1, "asymmetry": 0.51, "Vzz_axis": "at 88° to its shortest bond (to Pd)"}, "Sb7": {"isomer_shift_mm_per_s": -0.11, "quadrupole_coupling_mm_per_s": 8.6, "Vzz_1e21_V_per_m2": -19.6, "asymmetry": 0.85, "Vzz_axis": "at 89° to its shortest bond (to Pd)"}}, "mean_isomer_shift_mm_per_s": -0.24}, "ground_state": {"method": "r²SCAN", "program": "dft", "energy_above_hull_meV_per_atom": 2, "magnetic_order": "none"}, "notes_on_the_results": {"notes": ["At Sb5, a coarser mesh of k-points changes the quadrupole coupling by 0.19 mm/s.", "By Löwdin's projections, Sb1's valence shell holds 1.71 s and 3.34 p electrons, of which the p orbital along the axis of Vzz holds 1.32 electrons, and the two across it 1.01 each on average; Sb2's valence shell holds 1.63 s and 3.43 p electrons, of which the p orbital along the axis of Vzz holds 1.32 electrons, and the two across it 1.06 each on average; Sb4's valence shell holds 1.61 s and 3.46 p electrons, of which the p orbital along the axis of Vzz holds 1.00 electrons, and the two across it 1.23 each on average. These counts move charge from anions to cations, so they compare only between sites with like neighbours, and to about 0.03 electron. In our tests such counts followed large changes of a gradient, but not always those of about 10%. In a few test crystals an s electron was worth about −19 mm/s of shift, and a p electron +1."]}, "run_times": {"this_property": ["r²SCAN single point with electric field gradients, 2 runs (44 atoms): 68 s (56 k-points) and 74 s (108 k-points) on 16 vCPUs (AMD EPYC).", "r²SCAN single point (44 atoms, 108 k-points): 2.7 min on 16 vCPUs (AMD EPYC).", "Together these used 82 vCPU-minutes."]}}